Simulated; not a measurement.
{"material": "amorphous Sb₃₀Se₇₀", "nominal_atomic_percent": {"Sb": 30.0, "Se": 70.0}, "how_its_cells_were_made": "A learned potential (a NEP) cooled 6 melts of about 100 atoms (starting temperature 1200 K) at 0.7 K/ps, under 0.3 GPa, and another, PET-MAD, annealed them. VASP, in r²SCAN+rVV10 without spin, then relaxed each glass's atoms and volume at 0 K. The melts were cooled under a load, which was chosen to bring six trial glasses near their measured densities. So fast a quench leaves more disorder than a real glass has, and the composition may really crystallise or unmix.", "cell": "Number 6 of 6. One cell's values scatter about the glass's.", "atoms_in_the_cell": {"Sb": 30, "Se": 70}, "structure": {"method": "A learned potential's quench, last relaxed in r²SCAN+rVV10 by our DFT code.", "cubic_cell_side_angstrom": 14.403, "positions_angstrom": {"Sb": [[12.2, 1.7, 3.97], [12.28, 4.23, 6.63], [6.02, 9.55, 6.67], [8.76, 1.51, 6.84], [1.28, 10.58, 12.21], [9.73, 4.44, 9.63], [2.44, 0.11, 10.27], [7.38, 6.92, 3.64], [9.61, 8.97, 6.2], [9.41, 9.25, 1.74], [8.52, 6.83, 12.95], [3.26, 12.79, 0.09], [0.58, 1.14, 6.85], [1.3, 6.94, 1.24], [9.67, 2.72, 13.12], [11.24, 12.58, 4.11], [7.0, 11.48, 12.42], [0.72, 4.21, 4.08], [0.88, 4.75, 12.21], [5.82, 1.46, 12.72], [8.94, 0.23, 1.64], [4.22, 4.21, 2.21], [11.49, 1.1, 10.12], [14.33, 11.97, 8.62], [10.02, 11.25, 9.86], [12.78, 7.68, 12.99], [3.25, 12.66, 6.57], [11.44, 13.27, 13.59], [6.24, 13.71, 4.81], [3.42, 7.0, 4.76]], "Se": [[2.79, 6.87, 7.42], [14.21, 6.75, 10.97], [5.86, 10.14, 10.37], [3.41, 4.06, 4.71], [1.8, 4.31, 1.2], [12.07, 0.22, 1.81], [7.94, 12.73, 10.26], [5.9, 12.42, 7.16], [0.7, 7.03, 3.87], [12.29, 3.54, 9.47], [13.38, 5.96, 0.43], [6.88, 9.53, 0.82], [10.68, 4.92, 12.2], [7.0, 4.61, 12.47], [7.35, 4.25, 3.65], [1.71, 11.7, 2.02], [10.18, 3.54, 1.22], [1.9, 3.7, 9.95], [9.85, 6.92, 0.78], [9.51, 1.47, 4.33], [11.71, 7.98, 7.69], [3.29, 0.63, 7.74], [11.94, 10.04, 4.81], [11.03, 12.84, 7.96], [0.31, 9.41, 7.86], [6.23, 7.55, 14.19], [3.56, 10.36, 13.4], [9.25, 9.74, 12.34], [7.78, 3.67, 1.43], [12.06, 1.51, 12.72], [3.14, 9.9, 2.29], [10.59, 7.11, 9.49], [2.65, 9.08, 7.94], [9.48, 11.87, 6.46], [5.23, 2.06, 10.18], [2.95, 1.0, 0.91], [0.49, 4.32, 6.73], [14.33, 0.44, 9.53], [12.03, 12.27, 11.28], [5.98, 6.7, 5.82], [8.9, 13.82, 13.48], [4.21, 4.15, 9.91], [4.88, 13.49, 12.2], [12.82, 11.89, 2.1], [6.2, 0.32, 1.6], [2.41, 11.95, 9.54], [8.98, 1.96, 10.29], [5.67, 12.45, 1.38], [9.74, 6.79, 4.82], [6.32, 1.65, 5.97], [12.13, 4.27, 3.83], [10.65, 10.42, 14.09], [0.24, 12.96, 6.19], [7.58, 9.99, 4.68], [3.71, 13.95, 4.32], [5.24, 7.89, 10.63], [3.38, 2.16, 13.35], [7.98, 8.83, 8.28], [7.27, 5.36, 10.27], [12.72, 9.5, 2.65], [0.44, 1.29, 3.99], [1.02, 13.06, 12.98], [14.3, 9.44, 14.19], [2.91, 7.59, 11.01], [4.49, 6.82, 2.26], [2.96, 6.14, 12.96], [8.99, 12.31, 2.78], [9.04, 4.11, 7.06], [3.62, 9.77, 4.63], [12.16, 1.58, 6.66]]}}, "density": {"method": "The volume that VASP's r²SCAN+rVV10 gave after the learned potential's quench.", "known_error": "It was about 4% under the measured density in 32 chalcogenide glasses and films.", "g_per_cm3": 5.1}, "thermal_conductivity": {"method": "Calculated by the harmonic theory of Allen and Feldman, in r²SCAN+rVV10 without spin, by our plane-wave PAW DFT code. That relaxed the cell's atoms again at its volume, to 0.003 eV/Å, and found its force constants by perturbation theory, at 300 eV and Γ. They were interpolated to 4×4×4 wavevectors. The long-ranged forces of the Born charges are left out in this cell, where the filled and empty levels at that k-point, which may be a defect's, lie within 0.5 eV, and the levels there are smeared by 0.05 eV. A mode's diffusivity sums its couplings to the others by the heat flux, and we gave that sum's delta function a Gaussian's standard deviation of 0.34 meV, which is four spacings of the lower half of the modes. The modes have Bose–Einstein statistics, and the structure is frozen at every temperature. Anharmonicity, the long free paths of sound waves, any electrons' heat and a film's interfaces are left out.", "known_error": "It usually reads low, and it failed its check on changes. For about 35 chalcogenide glasses and films at room temperature, it gave a median of about 0.75 of the measured value, and 0.6 to 1.15 for eight in ten. Most bulk selenides read about 0.7, as did Ge₂Sb₂Te₅, the best-measured film, while one laboratory's films and two Te-rich glasses mostly read high. It followed the changes among bulk Ge–Ga–Se glasses, but among like tellurides it did worse than assuming none. Other temperatures are unchecked, and many such glasses soften or crystallise below 600 K.", "at_300_k_w_per_m_k": 0.163, "along_x_y_and_z_at_300_k_w_per_m_k": [0.15, 0.172, 0.166], "by_temperature_w_per_m_k": {"100 K": 0.146, "150 K": 0.156, "200 K": 0.16, "250 K": 0.162, "300 K": 0.163, "400 K": 0.164, "500 K": 0.164, "600 K": 0.164}}, "run_times": ["r²SCAN+rVV10 relaxation, perturbation theory and Allen–Feldman sums in our DFT code (100 atoms): 959 s on 16 vCPUs (AMD EPYC)."]}